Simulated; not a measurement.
{"formula": "Sc6RuGa5", "space_group": "Cmmm", "property": "Mössbauer parameters", "of": {"nucleus": "99Ru"}, "method": {"name": "r²SCAN", "program": "dft", "known_error": "In our tests its isomer shifts missed 11 measured ones by 0.06 mm/s on average, of a range of 1.9."}, "notes": ["The parameters are for atoms at rest. Velocities are for the γ ray of 89.4 keV. The coupling is eQVzz, for the excited level's tabulated quadrupole moment Q of +231 mb (Stone, IAEA, INDC(NDS)-0833, 2021).", "The isomer shift is against Ru metal, from the density at the nucleus by a straight line that is fitted to the measured shifts of 11 sites. Four of those are complex ions, which we calculated in salts of our own choice. We haven't compared this nucleus's calculated couplings with measured ones."], "values": {"sites": {"Ru": {"isomer_shift_mm_per_s": -0.14, "quadrupole_coupling_mm_per_s": 0.19, "Vzz_1e21_V_per_m2": 2.4, "asymmetry": 0.34, "Vzz_axis": "along b"}}}, "structure": {"cell": {"a": 4.668, "b": 14.009, "c": 6.65}, "sites": [["Sc", "4k", 0, 0, 0.2511], ["Sc", "8n", 0, 0.3354, 0.2445], ["Ru", "2b", 0.5, 0, 0], ["Ga", "2c", 0.5, 0, 0.5], ["Ga", "4i", 0, 0.1605, 0], ["Ga", "4j", 0, 0.1701, 0.5]], "relaxed_in": "r²SCAN", "starting_structure": "a calculated one from the Alexandria database"}, "ground_state": {"method": "r²SCAN", "program": "dft", "energy_above_hull_meV_per_atom": 14, "magnetic_order": "none"}, "notes_on_the_results": {"notes": ["By Löwdin's projections, Ru's d orbitals hold 7.44 electrons, and dxy + dx²−y² − (dxz + dyz)/2 − dz² is +0.04, with z along the axis of Vzz. These counts move charge from anions to cations, so they compare only between sites with like neighbours, and to about 0.03 electron. A positive imbalance makes Vzz more positive, but uneven p orbitals, which aren't counted, often outweigh it."]}, "run_times": {"this_property": ["r²SCAN single point with electric field gradients, 2 runs (12 atoms): 10 s (432 k-points) and 18 s (900 k-points) on 16 vCPUs (AMD EPYC).", "r²SCAN single point (12 atoms, 432 k-points): 14 s on 16 vCPUs (AMD EPYC).", "Together these used 11 vCPU-minutes."]}}